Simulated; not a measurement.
{"formula": "Ni3Ge2", "space_group": "R-3m", "property": "plasma frequency and Fermi velocity", "method": {"name": "r²SCAN", "program": "The DFT code and BoltzTraP2 26.3.1", "known_error": "In our tests on 28 metals, its plasma frequencies missed the measured ones by 13% in the median and were mostly too high, most of all in the magnets Fe and FeSn, at 1.7 and 2.6 times the measured."}, "notes": ["BoltzTraP2 interpolated the bands from 512 irreducible k-points. The sums over the Fermi surface are at 300 K, without spin–orbit coupling. The plasma frequency is Drude's, unscreened. All electrons are taken to have one mean free path λ, which isn't calculated. Correlations that make electrons heavier are left out."], "caution": "The crystal's structure or ground state is in some doubt; see the notes after the results.", "values": {"plasma_frequency_eV": 2.67, "rms_fermi_velocity_1e5_m_per_s": 2.43, "resistivity_times_mean_free_path_1e-16_ohm_m2": 18.3, "lowest_plasma_frequency_eV": 2.49, "highest_plasma_frequency_eV": 3.0, "resistivity_times_mean_free_path_along_best_axis_1e-16_ohm_m2": 15.1, "resistivity_times_mean_free_path_along_worst_axis_1e-16_ohm_m2": 20.4}, "structure": {"cell": {"a": 4.936, "c": 18.414}, "sites": [["Ni", "18h", 0.1642, 0.8358, 0.4379], ["Ge", "6c", 0, 0, 0.1205], ["Ge", "6c", 0, 0, 0.331]], "relaxed_in": "r²SCAN", "starting_structure": "a calculated one from the Open Quantum Materials Database"}, "ground_state": {"method": "r²SCAN", "program": "dft", "energy_above_hull_meV_per_atom": 6, "magnetic_order": "none"}, "notes_on_the_results": {"notes": ["The plasma frequency is 2.49 eV in the ab plane and 3.00 along c, with a root mean square of 2.67. On their own k-mesh, these sums have 0.60 states per eV and atom at the Fermi level.", "The resistivity times λ is 20.4 × 10⁻¹⁶ Ω m² in the ab plane and 15.1 along c, with a harmonic mean of 18.3.", "The remaining notes are on the crystal's structure and ground state.", "The crystal lies 6 meV per atom above another structure of this formula, one built by analogy with a form of Ni₃Sn₂, in space group Pnma."]}, "run_times": {"this_property": ["r²SCAN single point with band energies (10 atoms, 320 k-points, bands at 72 k-points): 16 s on 4 vCPUs (AMD EPYC).", "r²SCAN single point with band energies, 4 runs (10 atoms, 320 k-points): from 11 s (bands at 198 k-points) to 15 s (bands at 320 k-points) on 16 vCPUs (AMD EPYC), summing to 51 s.", "BoltzTraP2, band interpolation and Boltzmann transport, 3 runs (10 atoms, 7 bands): from 3 s (72 irreducible k-points) to 4 s (512 irreducible k-points) on 4 vCPUs (Intel Xeon), summing to 10 s.", "Together these used 15 vCPU-minutes."]}}